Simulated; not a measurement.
{"formula": "AgF", "space_group": "Fm-3m", "property": "Seebeck coefficient against doping and temperature", "of": {"carriers": "electrons"}, "method": {"name": "Boltzmann equation at a constant relaxation time, on r²SCAN's bands with spin–orbit coupling", "program": "The DFT code and BoltzTraP2 26.3.1", "known_error": "In our tests on six undoped semimetals at 300 K, it had the wrong sign in four, and missed the measured coefficients by 9 to 177 μV/K. In later tests with the DFT code on ScAs and WSi₂, whose bands overlap by over 1 eV, it had the right signs, and missed their small coefficients by up to 7 μV/K. In our tests on 18 doped crystals with gaps under 1 eV in r²SCAN, it missed 76 measured coefficients by 24 μV/K in the median, and nine in ten by under 100."}, "notes": ["BoltzTraP2 interpolated the bands from 259 k-points that symmetry leaves distinct, and misses further points near the edges by about 1 meV.", "Each mass is that of one parabolic band with as many electrons and the same conductivity or Seebeck coefficient. Those are of the electrons alone, and count the undoped crystal's own among them.", "While one sign of carrier conducts, the coefficient depends on how the relaxation time changes with energy, and not on its length. The second set of values has scattering in proportion to the density of states, which in doped crystals missed measurements by more, nearly always falling short, and sometimes had the wrong sign. Among undoped semimetals it had the measured sign in CoSi, NbP, NbAs, TaAs and ScAs, but on r²SCAN's bands not in Fe₂VAl.", "Doping only moves the Fermi level in the static crystal's bands, which is crude at 10²¹ per cm³. Phonon drag and polarons are left out, and whether the crystal can be so doped or so heated isn't calculated.", "The remaining notes are on the crystal's structure and ground state.", "A real form can lie above another if it is made at high pressure or temperature. DFT can also misrank two forms, as r²SCAN puts rutile above anatase, and hcp Co above bcc.", "r²SCAN puts Cu's and Ag's filled d levels too high, so such a compound's gap is typically 1 to 2 eV too narrow, and can close."], "caution": "Some of these results are doubtful; see the notes after them.", "values": {"net_doping_per_cm3": [1e+18, 1e+19, 1e+20, 1e+21], "seebeck_coefficient_microvolt_per_K": {"300 K": [37, 29, -33, null], "600 K": [21, 17, -16, null], "900 K": [10, 8, -12, null]}, "seebeck_coefficient_with_scattering_by_density_of_states_microvolt_per_K": {"300 K": [-49, -48, -35, null], "600 K": [-55, -54, -48, null], "900 K": [-58, -57, -54, null]}, "conductivity_over_relaxation_time_1e18_per_ohm_m_s": {"300 K": [6.5, 6.5, 7.7, null], "600 K": [13, 13, 14, null], "900 K": [20, 20, 21, null]}, "undoped_seebeck_coefficient_microvolt_per_K": {"300 K": 38, "600 K": 21, "900 K": 10}, "undoped_seebeck_coefficient_with_scattering_by_density_of_states_microvolt_per_K": {"300 K": -49, "600 K": -55, "900 K": -58}, "undoped_conductivity_over_relaxation_time_1e18_per_ohm_m_s": {"300 K": 6.5, "600 K": 13, "900 K": 20}, "undoped_carriers_of_each_sign_per_cm3": {"300 K": 7.7e+19, "600 K": 1.6e+20, "900 K": 2.5e+20}, "fermi_level_above_the_conduction_band_bottom_eV": {"300 K": [0.16, 0.16, 0.2, null], "600 K": [0.25, 0.25, 0.28, null], "900 K": [0.33, 0.33, 0.36, null]}, "conductivity_mass_in_electron_masses": {"300 K": [0.42, 0.42, 0.42, null], "600 K": [0.43, 0.43, 0.43, null], "900 K": [0.44, 0.44, 0.44, null]}, "seebeck_mass_in_electron_masses": {"300 K": [0.41, 0.41, 0.41, null], "600 K": [0.41, 0.41, 0.41, null], "900 K": [0.42, 0.42, 0.42, null]}, "highest_power_factor_over_relaxation_time_1e10_W_per_m_K2_s": {"300 K": 1.7, "600 K": 5.0, "900 K": 8.8}, "doping_at_that_power_factor_per_cm3": {"300 K": 2e+20, "600 K": 4e+20, "900 K": 5e+20}, "seebeck_coefficient_at_that_power_factor_microvolt_per_K": {"300 K": -38, "600 K": -45, "900 K": -51}, "overlap_of_these_bands_eV": 0.07}, "structure": {"cell": {"a": 4.921}, "sites": [["Ag", "4a", 0, 0, 0], ["F", "4b", 0.5, 0.5, 0.5]], "relaxed_in": "r²SCAN", "starting_structure": "a measured one from the Crystallography Open Database"}, "ground_state": {"method": "r²SCAN", "program": "dft", "energy_above_hull_meV_per_atom": 20, "magnetic_order": "none"}, "notes_on_the_results": {"notes": ["The undoped crystal's own electrons and holes change the coefficient by 10 μV/K or more up to 10²⁰ per cm³ at 300 K, up to 10²⁰ at 600 K and up to 10²⁰ at 900 K, and the second set's often at heavier doping and lower temperature too. Those values, of which some even have their sign reversed, hang on the overlap, and on giving electrons and holes the same relaxation time. r²SCAN can close a real gap. HSE06 gives these bands a gap of 1.31 eV.", "The bands have an overlap of 0.07 eV, against a gap or overlap of under 0.05 eV without spin–orbit coupling. A narrow gap or an overlap can change much with the method, and these results with it.", "Within 0.3 eV of their bottom, the conduction bands have minima at Γ (one valley).", "If the real crystal has a gap, even HSE06 may leave it too narrow or closed, since the structure was relaxed without one, which can move the bonds that set it.", "The undoped values hang on the overlap, and the coefficient above all on the assumption that electrons and holes have the same relaxation time. At 300, 600 and 900 K the two sets disagree even in its sign, so the bands alone don't settle it.", "A null Seebeck coefficient at one doping is where the Fermi level would lie over 0.5 eV beyond the overlap, which wasn't calculated.", "The highest power factor is sought among the dopings of 10¹⁷ to 10²¹ per cm³ that give the coefficient the carriers' own sign, and leave the Fermi level within 0.5 eV of the overlap. At 900 K it is still rising at one of those limits. At 300, 600 and 900 K its coefficient is under 100 μV/K in size, so the carriers' own conduction of heat would leave a poor thermoelectric.", "The remaining notes are on the crystal's structure and ground state.", "The crystal lies 20 meV per atom above another structure of this formula, one from our own calculations in space group P6_3/mmc."]}, "run_times": {"this_property": ["r²SCAN+SOC single point with band energies, 3 runs (2 atoms, 12×12×12 k-mesh): from 7 s (bands at 56 k-points) to 10 s (bands at 184 k-points) on 4 vCPUs (AMD EPYC), summing to 24 s.", "BoltzTraP2, band interpolation and Boltzmann transport (2 atoms, 4 bands, 259 irreducible k-points): 8 s on 4 vCPUs (AMD EPYC).", "BoltzTraP2, band interpolation and search for valleys (2 atoms, 4 bands, 259 irreducible k-points): 5 s on 4 vCPUs (AMD EPYC).", "Together these used 2.5 vCPU-minutes."]}}